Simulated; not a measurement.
{"formula": "CsLi2(OH)3", "space_group": "P2_1/m", "property": "Bader charges", "method": {"name": "r²SCAN, with Bader's analysis of the density", "program": "our DFT code", "known_error": "In our tests on over 100 crystals, our DFT code's and VASP's mean charges of an element differed by 0.01 e in the median, and by about 0.3 e at most, in perchlorates, where our DFT code's match a calculation with all the electrons."}, "notes": ["A Bader charge is not an oxidation state: in a salt it's usually smaller, and in an alloy it also counts how the atoms share the space.", "Our own script averages the atoms' charges, and gives any maximum of the density on a bond between two like atoms of a non-metal or metalloid to those atoms.", "The remaining notes are on the crystal's structure and ground state.", "The gap in r²SCAN is typically 20 to 30% too narrow, by our tests."], "caution": "The crystal's structure or ground state is in some doubt; see the notes after the results.", "structure": {"cell": {"a": 6.353, "b": 5.291, "c": 6.32, "beta": 106.17}, "sites": [["Cs", "2e", 0.2253, 0.25, 0.3436], ["Li", "4f", 0.3155, 0.5036, 0.8497], ["O", "2e", 0.0906, 0.25, 0.8163], ["O", "2e", 0.5705, 0.25, 0.9022], ["O", "2e", 0.712, 0.25, 0.3818], ["H", "2e", -0.0314, 0.25, 0.878], ["H", "2e", 0.6157, 0.25, 0.7692], ["H", "2e", 0.8409, 0.25, 0.5067]], "relaxed_in": "r²SCAN", "starting_structure": "a measured one from the Crystallography Open Database"}, "values": {"mean_charges_e": {"Cs": 0.84, "Li": 0.89, "O": -1.4, "H": 0.52}, "mean_basin_volumes_Å3": {"Cs": 32.1, "Li": 3.1, "O": 18.5, "H": 2.8}}, "ground_state": {"method": "r²SCAN", "program": "our DFT code", "energy_above_hull_meV_per_atom": 0, "magnetic_order": "none"}, "notes_on_the_results": {"notes": ["The remaining notes are on the crystal's structure and ground state.", "Learned potentials relaxed some other structures of this formula and put them higher, and DFT didn't calculate them, so one may still be lower."]}, "run_times": {"this_property": ["Our DFT code, r²SCAN single point with Bader charges (18 atoms, 200 k-points): 6 s on 16 vCPUs (AMD EPYC)."]}}